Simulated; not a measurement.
{"series": "On surfaces of HfF₄, a metal atom takes 2 NMe₂ in exchange for the surface's halide", "what_changes": "the face or the site", "about": "These values are gathered from the members' own records, and the series may have further members that aren't given here. A pair of members is compared in the methods that have both. The methods disagree on it if two put it in opposite orders, each by more than any stated margin, and it's otherwise too close to tell if one is within that margin. Signs are counted likewise. A percentage is null where the mean size is within the margin. Agreement between methods doesn't show that they're right.", "quantities": [{"quantity": "the energy to take up the last ligand from its acid, in eV", "methods_and_checks": ["A model of a step in thermal atomic layer etching. Materials and reagents are varied systematically, so this pair needn't be a known or workable etch. Each value is the energy of its equation's right side less the left, so a large positive one is a very unfavourable step. What isn't in square brackets is a gas. Each gas is the one written molecule, though some would condense or form dimers, as those of Al and Ga do strongly. Plane-wave PAW DFT, with no zero-point terms. Learned potentials proposed the structures, r²SCAN+rVV10 converged them, and any other method is a single point on those. RPBE has no dispersion term, so can put a state that dispersion binds, as it does a large adsorbed molecule, far too high. This sort missed our check against the temperatures at which chlorosilanes and TiCl₄ begin to etch fluoride powders, which tests only an order. Over 17 cases, the energy of an atom's whole removal from one flat face in r²SCAN+rVV10 put 28 of 38 like pairs (74%) in the measured order, where the mark was 75% and chance gives 50%. Those cases rest on seven slabs, and no other ligand or sort of surface was tested. With two or more ligands on the atom, one search alone can miss a far lower form. "], "members": [{"member": "HfF₄(-111)", "note": "[Hf with 1 NMe₂] + HNMe₂ → [Hf with 2 NMe₂] + HF. NMe₂ is dimethylamide. By a learned potential, the surface with 2 NMe₂ on its Hf atom and 2 F fewer is metastable by about 0.4 eV. This slab ends otherwise than ZrF₄'s of the same face, with two terminal F on the site for one, so their difference isn't the element's.", "r²SCAN+rVV10": 0.94, "HSE06-D3(BJ)": 0.86, "rev-vdW-DF2": 0.91, "RPBE": 1.31, "ωB97M-V": 0.91}, {"member": "HfF₄(100)", "note": "[Hf with 1 NMe₂] + HNMe₂ → [Hf with 2 NMe₂] + HF. NMe₂ is dimethylamide. By a learned potential, the surface with 2 NMe₂ on its Hf atom and 2 F fewer is metastable by about 0.3 eV.", "r²SCAN+rVV10": 0.99, "HSE06-D3(BJ)": 0.99, "rev-vdW-DF2": 1.0, "RPBE": 1.77, "ωB97M-V": 0.92}, {"member": "HfF₄(100) with one added HfF₄ unit", "note": "[Hf with 1 NMe₂] + HNMe₂ → [Hf with 2 NMe₂] + HF. It starts from a rebuilt surface, 0.09 eV below the prepared one in r²SCAN+rVV10, in which the Hf atom has 6 F as neighbours. HSE06-D3(BJ), rev-vdW-DF2 and above all RPBE put the prepared surface below the rebuilt one, which shifts their values wherever only one side is rebuilt. With 1 NMe₂, the Hf atom has moved 2.2 Å from its place in the rebuilt surface. With 2 NMe₂, the Hf atom has moved 2.1 Å from its place in the rebuilt surface. NMe₂ is dimethylamide.", "r²SCAN+rVV10": 0.67, "HSE06-D3(BJ)": 0.62, "rev-vdW-DF2": 0.65, "RPBE": 1.24, "ωB97M-V": 0.62}, {"member": "amorphous HfF₄", "note": "[Hf with 1 NMe₂] + HNMe₂ → [Hf with 2 NMe₂] + HF. NMe₂ is dimethylamide. Its own record lists a doubt.", "r²SCAN+rVV10": 0.84, "HSE06-D3(BJ)": 0.83, "rev-vdW-DF2": 0.86, "RPBE": 1.6, "ωB97M-V": 0.79}], "agreement": {"margin": 0.03, "all methods but RPBE": {"on_each_member's_sign": {"agree": 4, "disagree": 0}, "on_each_pair's_order": {"agree": 4, "disagree": 0, "too_close_to_tell": 2}}, "all methods": {"on_each_member's_sign": {"agree": 4, "disagree": 0}, "on_each_pair's_order": {"agree": 4, "disagree": 1, "too_close_to_tell": 1}}, "HSE06-D3(BJ) against r²SCAN+rVV10": {"on_each_member's_sign": {"agree": 4, "disagree": 0}, "on_each_pair's_order": {"agree": 5, "disagree": 0, "too_close_to_tell": 1}, "mean_difference": -0.035, "mean_absolute_difference_as_percent_of_the_mean_size": 4.1, "mean_absolute_difference_in_changes_between_members_as_percent_of_their_mean_size": 26.4}, "rev-vdW-DF2 against r²SCAN+rVV10": {"on_each_member's_sign": {"agree": 4, "disagree": 0}, "on_each_pair's_order": {"agree": 6, "disagree": 0}, "mean_difference": -0.005, "mean_absolute_difference_as_percent_of_the_mean_size": 2.3, "mean_absolute_difference_in_changes_between_members_as_percent_of_their_mean_size": 17.0}, "ωB97M-V against r²SCAN+rVV10": {"on_each_member's_sign": {"agree": 4, "disagree": 0}, "on_each_pair's_order": {"agree": 5, "disagree": 0, "too_close_to_tell": 1}, "mean_difference": -0.05, "mean_absolute_difference_as_percent_of_the_mean_size": 5.8, "mean_absolute_difference_in_changes_between_members_as_percent_of_their_mean_size": 11.3}, "RPBE against r²SCAN+rVV10": {"on_each_member's_sign": {"agree": 4, "disagree": 0}, "on_each_pair's_order": {"agree": 5, "disagree": 1}, "mean_difference": 0.62, "mean_absolute_difference_as_percent_of_the_mean_size": 72.1, "mean_absolute_difference_in_changes_between_members_as_percent_of_their_mean_size": 134.0}}}, {"quantity": "the energy for the atom to leave with its ligands, in eV", "methods_and_checks": ["A model of a step in thermal atomic layer etching. Materials and reagents are varied systematically, so this pair needn't be a known or workable etch. Each value is the energy of its equation's right side less the left, so a large positive one is a very unfavourable step. What isn't in square brackets is a gas. Each gas is the one written molecule, though some would condense or form dimers, as those of Al and Ga do strongly. Plane-wave PAW DFT, with no zero-point terms. Learned potentials proposed the structures, r²SCAN+rVV10 converged them, and any other method is a single point on those. RPBE has no dispersion term, so can put a state that dispersion binds, as it does a large adsorbed molecule, far too high. This sort missed our check against the temperatures at which chlorosilanes and TiCl₄ begin to etch fluoride powders, which tests only an order. Over 17 cases, the energy of an atom's whole removal from one flat face in r²SCAN+rVV10 put 28 of 38 like pairs (74%) in the measured order, where the mark was 75% and chance gives 50%. Those cases rest on seven slabs, and no other ligand or sort of surface was tested. With two or more ligands on the atom, one search alone can miss a far lower form. "], "members": [{"member": "HfF₄(-111)", "note": "[Hf with 2 NMe₂] → [vacancy] + HfF₂(NMe₂)₂. By a learned potential, the surface with 2 NMe₂ on its Hf atom and 2 F fewer is metastable by about 0.4 eV. This slab ends otherwise than ZrF₄'s of the same face, with two terminal F on the site for one, so their difference isn't the element's.", "r²SCAN+rVV10": 3.54, "HSE06-D3(BJ)": 3.4, "rev-vdW-DF2": 2.87, "RPBE": 1.08, "ωB97M-V": 3.55}, {"member": "HfF₄(100)", "note": "[Hf with 2 NMe₂] → [vacancy] + HfF₂(NMe₂)₂. By a learned potential, the surface with 2 NMe₂ on its Hf atom and 2 F fewer is metastable by about 0.3 eV.", "r²SCAN+rVV10": 4.23, "HSE06-D3(BJ)": 3.75, "rev-vdW-DF2": 3.15, "RPBE": 0.29, "ωB97M-V": 4.32}, {"member": "HfF₄(100) with one added HfF₄ unit", "note": "[Hf with 2 NMe₂] → [vacancy] + HfF₂(NMe₂)₂. It starts from a rebuilt surface, 0.09 eV below the prepared one in r²SCAN+rVV10, in which the Hf atom has 6 F as neighbours. HSE06-D3(BJ), rev-vdW-DF2 and above all RPBE put the prepared surface below the rebuilt one, which shifts their values wherever only one side is rebuilt. With 2 NMe₂, the Hf atom has moved 2.1 Å from its place in the rebuilt surface.", "r²SCAN+rVV10": 3.27, "HSE06-D3(BJ)": 2.87, "rev-vdW-DF2": 2.48, "RPBE": 0.19, "ωB97M-V": 3.27}, {"member": "amorphous HfF₄", "note": "[Hf with 2 NMe₂] → [vacancy] + HfF₂(NMe₂)₂. Its own record lists a doubt.", "r²SCAN+rVV10": 3.63, "HSE06-D3(BJ)": 3.31, "rev-vdW-DF2": 2.76, "ωB97M-V": 3.74}]}, {"quantity": "the energy of the whole removal from this site, in eV", "methods_and_checks": ["A model of a step in thermal atomic layer etching. Materials and reagents are varied systematically, so this pair needn't be a known or workable etch. Each value is the energy of its equation's right side less the left, so a large positive one is a very unfavourable step. What isn't in square brackets is a gas. Each gas is the one written molecule, though some would condense or form dimers, as those of Al and Ga do strongly. Plane-wave PAW DFT, with no zero-point terms. Learned potentials proposed the structures, r²SCAN+rVV10 converged them, and any other method is a single point on those. RPBE has no dispersion term, so can put a state that dispersion binds, as it does a large adsorbed molecule, far too high. This sort missed our check against the temperatures at which chlorosilanes and TiCl₄ begin to etch fluoride powders, which tests only an order. Over 17 cases, the energy of an atom's whole removal from one flat face in r²SCAN+rVV10 put 28 of 38 like pairs (74%) in the measured order, where the mark was 75% and chance gives 50%. Those cases rest on seven slabs, and no other ligand or sort of surface was tested. With two or more ligands on the atom, one search alone can miss a far lower form. "], "members": [{"member": "HfF₄(-111)", "note": "[surface] + 2 HNMe₂ → [vacancy] + HfF₂(NMe₂)₂ + 2 HF. This slab ends otherwise than ZrF₄'s of the same face, with two terminal F on the site for one, so their difference isn't the element's.", "r²SCAN+rVV10": 5.22, "HSE06-D3(BJ)": 4.93, "rev-vdW-DF2": 4.51, "RPBE": 3.6, "ωB97M-V": 5.2}, {"member": "HfF₄(100)", "note": "[surface] + 2 HNMe₂ → [vacancy] + HfF₂(NMe₂)₂ + 2 HF.", "r²SCAN+rVV10": 5.9, "HSE06-D3(BJ)": 5.36, "rev-vdW-DF2": 4.85, "RPBE": 3.24, "ωB97M-V": 5.93}, {"member": "HfF₄(100) with one added HfF₄ unit", "note": "[surface] + 2 HNMe₂ → [vacancy] + HfF₂(NMe₂)₂ + 2 HF. It starts from a rebuilt surface, 0.09 eV below the prepared one in r²SCAN+rVV10, in which the Hf atom has 6 F as neighbours. HSE06-D3(BJ), rev-vdW-DF2 and above all RPBE put the prepared surface below the rebuilt one, which shifts their values wherever only one side is rebuilt.", "r²SCAN+rVV10": 4.47, "HSE06-D3(BJ)": 3.74, "rev-vdW-DF2": 3.43, "ωB97M-V": 4.52}, {"member": "amorphous HfF₄", "note": "[surface] + 2 HNMe₂ → [vacancy] + HfF₂(NMe₂)₂ + 2 HF. Its own record lists a doubt.", "r²SCAN+rVV10": 5.25, "HSE06-D3(BJ)": 4.86, "rev-vdW-DF2": 4.39, "RPBE": 3.15, "ωB97M-V": 5.3}]}, {"quantity": "the energy to take up the last ligand from another reagent, in eV", "methods_and_checks": ["A model of a step in thermal atomic layer etching. Materials and reagents are varied systematically, so this pair needn't be a known or workable etch. Each value is the energy of its equation's right side less the left, so a large positive one is a very unfavourable step. What isn't in square brackets is a gas. Each gas is the one written molecule, though some would condense or form dimers, as those of Al and Ga do strongly. Plane-wave PAW DFT, with no zero-point terms. Learned potentials proposed the structures, r²SCAN+rVV10 converged them, and any other method is a single point on those. RPBE has no dispersion term, so can put a state that dispersion binds, as it does a large adsorbed molecule, far too high. This sort missed our check against the temperatures at which chlorosilanes and TiCl₄ begin to etch fluoride powders, which tests only an order. Over 17 cases, the energy of an atom's whole removal from one flat face in r²SCAN+rVV10 put 28 of 38 like pairs (74%) in the measured order, where the mark was 75% and chance gives 50%. Those cases rest on seven slabs, and no other ligand or sort of surface was tested. With two or more ligands on the atom, one search alone can miss a far lower form. "], "members": [{"member": "HfF₄(-111)", "note": "[Hf with 1 NMe₂] + Ga(NMe₂)₃ → [Hf with 2 NMe₂] + GaF(NMe₂)₂. By a learned potential, the surface with 2 NMe₂ on its Hf atom and 2 F fewer is metastable by about 0.4 eV. This slab ends otherwise than ZrF₄'s of the same face, with two terminal F on the site for one, so their difference isn't the element's.", "r²SCAN+rVV10": 0.2, "rev-vdW-DF2": 0.22, "RPBE": 0.4, "ωB97M-V": 0.21}, {"member": "HfF₄(100)", "note": "[Hf with 1 NMe₂] + Ga(NMe₂)₃ → [Hf with 2 NMe₂] + GaF(NMe₂)₂. By a learned potential, the surface with 2 NMe₂ on its Hf atom and 2 F fewer is metastable by about 0.3 eV.", "r²SCAN+rVV10": 0.26, "HSE06-D3(BJ)": 0.31, "rev-vdW-DF2": 0.31, "RPBE": 0.86, "ωB97M-V": 0.22}, {"member": "HfF₄(100) with one added HfF₄ unit", "note": "[Hf with 1 NMe₂] + Ga(NMe₂)₃ → [Hf with 2 NMe₂] + GaF(NMe₂)₂. It starts from a rebuilt surface, 0.09 eV below the prepared one in r²SCAN+rVV10, in which the Hf atom has 6 F as neighbours. HSE06-D3(BJ), rev-vdW-DF2 and above all RPBE put the prepared surface below the rebuilt one, which shifts their values wherever only one side is rebuilt. With 1 NMe₂, the Hf atom has moved 2.2 Å from its place in the rebuilt surface. With 2 NMe₂, the Hf atom has moved 2.1 Å from its place in the rebuilt surface.", "r²SCAN+rVV10": -0.06, "HSE06-D3(BJ)": -0.06, "rev-vdW-DF2": -0.04, "RPBE": 0.33, "ωB97M-V": -0.07}, {"member": "amorphous HfF₄", "note": "[Hf with 1 NMe₂] + Ga(NMe₂)₃ → [Hf with 2 NMe₂] + GaF(NMe₂)₂. Its own record lists a doubt.", "r²SCAN+rVV10": 0.11, "HSE06-D3(BJ)": 0.15, "rev-vdW-DF2": 0.16, "RPBE": 0.69, "ωB97M-V": 0.09}]}, {"quantity": "the energy of the whole removal from this site by that reagent, in eV", "methods_and_checks": ["A model of a step in thermal atomic layer etching. Materials and reagents are varied systematically, so this pair needn't be a known or workable etch. Each value is the energy of its equation's right side less the left, so a large positive one is a very unfavourable step. What isn't in square brackets is a gas. Each gas is the one written molecule, though some would condense or form dimers, as those of Al and Ga do strongly. Plane-wave PAW DFT, with no zero-point terms. Learned potentials proposed the structures, r²SCAN+rVV10 converged them, and any other method is a single point on those. RPBE has no dispersion term, so can put a state that dispersion binds, as it does a large adsorbed molecule, far too high. This sort missed our check against the temperatures at which chlorosilanes and TiCl₄ begin to etch fluoride powders, which tests only an order. Over 17 cases, the energy of an atom's whole removal from one flat face in r²SCAN+rVV10 put 28 of 38 like pairs (74%) in the measured order, where the mark was 75% and chance gives 50%. Those cases rest on seven slabs, and no other ligand or sort of surface was tested. With two or more ligands on the atom, one search alone can miss a far lower form. "], "members": [{"member": "HfF₄(-111)", "note": "[surface] + 2 Ga(NMe₂)₃ → [vacancy] + HfF₂(NMe₂)₂ + 2 GaF(NMe₂)₂. This slab ends otherwise than ZrF₄'s of the same face, with two terminal F on the site for one, so their difference isn't the element's.", "r²SCAN+rVV10": 3.75, "HSE06-D3(BJ)": 3.57, "rev-vdW-DF2": 3.13, "RPBE": 1.77, "ωB97M-V": 3.8}, {"member": "HfF₄(100)", "note": "[surface] + 2 Ga(NMe₂)₃ → [vacancy] + HfF₂(NMe₂)₂ + 2 GaF(NMe₂)₂.", "r²SCAN+rVV10": 4.43, "HSE06-D3(BJ)": 4.0, "rev-vdW-DF2": 3.47, "RPBE": 1.42, "ωB97M-V": 4.54}, {"member": "HfF₄(100) with one added HfF₄ unit", "note": "[surface] + 2 Ga(NMe₂)₃ → [vacancy] + HfF₂(NMe₂)₂ + 2 GaF(NMe₂)₂. It starts from a rebuilt surface, 0.09 eV below the prepared one in r²SCAN+rVV10, in which the Hf atom has 6 F as neighbours. HSE06-D3(BJ), rev-vdW-DF2 and above all RPBE put the prepared surface below the rebuilt one, which shifts their values wherever only one side is rebuilt.", "r²SCAN+rVV10": 3.0, "HSE06-D3(BJ)": 2.38, "rev-vdW-DF2": 2.04, "ωB97M-V": 3.12}, {"member": "amorphous HfF₄", "note": "[surface] + 2 Ga(NMe₂)₃ → [vacancy] + HfF₂(NMe₂)₂ + 2 GaF(NMe₂)₂. Its own record lists a doubt.", "r²SCAN+rVV10": 3.78, "HSE06-D3(BJ)": 3.5, "rev-vdW-DF2": 3.0, "RPBE": 1.32, "ωB97M-V": 3.91}]}]}